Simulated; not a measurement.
{"material": "AlN with Si on 8.33% of the cation sites and C on 8.33% of the anion sites, stress-free", "series": ["AlN with n Si on cation sites and n C on anion sites, in a cell of 48 formula units, stress-free: the number n changes", "Wurtzites with 4 Si on cation sites and 4 C on anion sites, in a cell of 48 formula units, stress-free: the host changes", "AlN with 4 X on cation sites and 4 C on anion sites, in a cell of 48 formula units, stress-free: the element X changes"], "method": "Plane-wave PAW DFT in our DFT code, with static nuclei, in a neutral periodic cell of 48 formula units, Al44Si4C4N44. Structures were searched with the learned potential PET-MAD, which also proposed the steps, and relaxed on r²SCAN+rVV10's forces at the k-point (¼, ¼, ¼). Values in r²SCAN, PBEsol and LDA are each relaxed again in that functional, on its own lattice, and HSE06's are single points on the r²SCAN+rVV10 structures. Energies, gaps and charges are taken on four k-points that include Γ, after a search for lower electronic states, which also tries spin in the main method, and in the others if the gap is narrow. A gap is between the last filled and the first empty level there, a defect's included. The smooth cutoff is centred at 570 eV, or 510 eV in HSE06. The cell's size and c/a are free, and it keeps its hexagonal or cubic shape. The cations are in one fixed quasi-random arrangement. Coordinations are Hoppe's effective ones, with their weighted bond lengths. PET-MAD tried each compensating vacancy or guest anion on each site in turn, separately in each stress-free phase. The layered structure is the wurtzite's own cell, relaxed with each column's mean buckling held at zero, so it needn't be a minimum. Rock salt and zinc blende have a quasi-random arrangement of their own. Two cells' levels are lined up by the mean electrostatic potential at their N atoms. There is no vibrational, surface or interface energy.", "known_errors": ["The checks against measurements give mean differences, for r²SCAN+rVV10 unless another method is named. Our marks were set beforehand. A value's is in brackets, and changes between compositions or stresses have to be within 50% of their size, with 80% going the right way.", "The lattice constant a, against AlScN and GaScN films: 0.8% off on 13 values (mark 1%); the changes are 31% off; 9 of 9 go the right way. This met our marks.", "The ratio c/a, against AlScN, AlBN, GaScN and ZnMgO films: 0.9% off on 20 values (mark 1.5%); the changes are 33% off; 12 of 12 go the right way. This met our marks.", "The HSE06 gap, against AlScN, AlBN, AlYN and ZnMgO films: 12% off on 13 values (mark 10%); the changes are 39% off; 7 of 8 go the right way. This missed our marks.", "The dopant's share past which rock salt is lower than wurtzite, against where it first appears in films: 33% off on 4 values (mark 25%). This missed our marks. It's 49% against 35 to 40% in AlScN, 37% against 58% in ZnMgO, and 19% against 30% in AlCrN.", "Other dopants weren't checked, nor the effects of vacancies or strain.", "VASP's r²SCAN+rVV10 differs by 1% on 7 energies (of 339 meV per formula unit on average).", "In undoped crystals, on 33 energies (of 350 meV per formula unit on average), the differences from the RPA are 3% for r²SCAN+rVV10, 5% for r²SCAN, 9% for PBEsol, 6% for LDA and 4% for HSE06.", "A doped cell's stress-free phases are searched twice, the second time harder. So a lower form may remain.", "Another quasi-random arrangement of the dopants changed 36 energies between phases by 5% on average, and 27 meV per formula unit at most."], "energy_over_the_wurtzite_phase_meV_per_formula_unit": {"layered hexagonal (held flat)": {"r²SCAN+rVV10": 272.4, "r²SCAN": 281.9, "PBEsol": 234.9, "LDA": 233.8, "HSE06": 270.3, "methods_agree_on_the_sign": "yes"}, "rock salt": {"r²SCAN+rVV10": 399.4, "r²SCAN": 440.6, "PBEsol": 293.0, "LDA": 281.8, "HSE06": 385.7, "methods_agree_on_the_sign": "yes"}, "zinc blende": {"r²SCAN+rVV10": 34.4, "r²SCAN": 34.7, "PBEsol": 32.1, "LDA": 32.3, "HSE06": 39.0, "methods_agree_on_the_sign": "yes"}}, "lowest_of_these": {"r²SCAN+rVV10": "wurtzite", "r²SCAN": "wurtzite", "PBEsol": "wurtzite", "LDA": "wurtzite", "HSE06": "wurtzite"}, "changes": {"from": "AlN, stress-free", "the layered hexagonal (held flat) phase's energy over the wurtzite phase's, in meV per formula unit": {"r²SCAN+rVV10": 55.0, "r²SCAN": 54.5, "PBEsol": 50.2, "LDA": 52.6, "HSE06": 54.4, "methods_agree_on_the_sign": "yes"}, "the rock salt phase's energy over the wurtzite phase's, in meV per formula unit": {"r²SCAN+rVV10": 98.5, "r²SCAN": 98.4, "PBEsol": 84.3, "LDA": 87.8, "HSE06": 95.3, "methods_agree_on_the_sign": "yes"}, "the zinc blende phase's energy over the wurtzite phase's, in meV per formula unit": {"r²SCAN+rVV10": -13.5, "r²SCAN": -13.6, "PBEsol": -12.4, "LDA": -12.8, "HSE06": -13.3, "methods_agree_on_the_sign": "yes"}, "the wurtzite phase's gap, in eV": {"r²SCAN+rVV10": -0.67, "r²SCAN": -0.67, "PBEsol": -0.55, "LDA": -0.6, "HSE06": -0.71, "methods_agree_on_the_sign": "yes"}, "the wurtzite phase's last filled and first empty levels, in eV": {"HSE06": [0.97, 0.26]}}, "phases": {"wurtzite": {"search": "PET-MAD relaxed 251 starts, of which 251 kept this phase, and r²SCAN+rVV10 refined 14.", "r²SCAN+rVV10": {"a_A": 3.104, "c_A": 4.974, "c_over_a": 1.603, "mean_u": 0.3818, "least_and_most_buckling_of_a_column_A": [0.54, 0.65], "volume_per_cation_site_A3": 20.75, "by_element": {"Al": {"coordination": 4.0, "bond_A": 1.897, "bader_charge_e": 2.49}, "Si": {"coordination": 4.0, "bond_A": 1.802, "bader_charge_e": 3.08}, "N": {"coordination": 4.0, "bond_A": 1.886, "bader_charge_e": -2.5}, "C": {"coordination": 3.8, "bond_A": 1.883, "bader_charge_e": -3.04}}}, "r²SCAN": {"a_A": 3.107, "c_A": 4.981}, "PBEsol": {"a_A": 3.113, "c_A": 4.984}, "LDA": {"a_A": 3.089, "c_A": 4.946}, "gap_eV": {"r²SCAN+rVV10": 4.22, "r²SCAN": 4.23, "PBEsol": 3.56, "LDA": 3.82, "HSE06": 4.92}, "lowest_sites_found": [{"what": "C", "bonded_sites": ["Al", "Al", "Al", "Si"], "nearest_dopant_A": 1.9}, {"what": "C", "bonded_sites": ["Al", "Al", "Al", "Si"], "nearest_dopant_A": 1.9}, {"what": "C", "bonded_sites": ["Al", "Al", "Si", "Si"], "nearest_dopant_A": 1.9}, {"what": "C", "bonded_sites": ["Al", "Al", "Al", "Si"], "nearest_dopant_A": 1.9}]}, "layered hexagonal (held flat)": {"r²SCAN+rVV10": {"a_A": 3.277, "c_A": 4.182, "c_over_a": 1.276, "mean_u": 0.5, "least_and_most_buckling_of_a_column_A": [0.0, 0.0], "volume_per_cation_site_A3": 19.45, "by_element": {"Al": {"coordination": 4.6, "bond_A": 1.948, "bader_charge_e": 2.52}, "Si": {"coordination": 4.1, "bond_A": 1.837, "bader_charge_e": 3.09}, "N": {"coordination": 4.5, "bond_A": 1.938, "bader_charge_e": -2.52}, "C": {"coordination": 4.6, "bond_A": 1.929, "bader_charge_e": -3.12}}}, "r²SCAN": {"a_A": 3.28, "c_A": 4.19}, "PBEsol": {"a_A": 3.29, "c_A": 4.187}, "LDA": {"a_A": 3.266, "c_A": 4.145}, "gap_eV": {"r²SCAN+rVV10": 3.71, "r²SCAN": 3.74, "PBEsol": 3.03, "LDA": 3.1, "HSE06": 4.38}, "last_filled_and_first_empty_levels'_shifts_from_the_wurtzite_phase_eV": {"HSE06": [0.73, 0.18]}}, "rock salt": {"search": "PET-MAD relaxed 251 starts, of which 251 kept this phase, and r²SCAN+rVV10 refined 18.", "r²SCAN+rVV10": {"a_A": 4.038, "volume_per_cation_site_A3": 16.46, "by_element": {"Al": {"coordination": 6.0, "bond_A": 2.023, "bader_charge_e": 2.54}, "Si": {"coordination": 5.9, "bond_A": 1.965, "bader_charge_e": 3.08}, "N": {"coordination": 6.0, "bond_A": 2.019, "bader_charge_e": -2.54}, "C": {"coordination": 5.9, "bond_A": 1.996, "bader_charge_e": -3.14}}}, "r²SCAN": {"a_A": 4.042}, "PBEsol": {"a_A": 4.049}, "LDA": {"a_A": 4.015}, "gap_eV": {"r²SCAN+rVV10": 3.87, "r²SCAN": 3.86, "PBEsol": 3.07, "LDA": 3.2, "HSE06": 4.45}, "last_filled_and_first_empty_levels'_shifts_from_the_wurtzite_phase_eV": {"HSE06": [0.53, 0.06]}, "lowest_sites_found": [{"what": "C", "bonded_sites": ["Al", "Al", "Al", "Al", "Al", "Si"], "nearest_dopant_A": 2.0}, {"what": "C", "bonded_sites": ["Al", "Al", "Al", "Al", "Si", "Si"], "nearest_dopant_A": 2.0}, {"what": "C", "bonded_sites": ["Al", "Al", "Al", "Al", "Si", "Si"], "nearest_dopant_A": 2.0}, {"what": "C", "bonded_sites": ["Al", "Al", "Al", "Al", "Si", "Si"], "nearest_dopant_A": 2.0}]}, "zinc blende": {"search": "PET-MAD relaxed 251 starts, of which 251 kept this phase, and r²SCAN+rVV10 refined 10.", "r²SCAN+rVV10": {"a_A": 4.366, "volume_per_cation_site_A3": 20.8, "by_element": {"Al": {"coordination": 4.0, "bond_A": 1.897, "bader_charge_e": 2.49}, "Si": {"coordination": 4.0, "bond_A": 1.814, "bader_charge_e": 3.04}, "C": {"coordination": 3.9, "bond_A": 1.883, "bader_charge_e": -3.01}, "N": {"coordination": 4.0, "bond_A": 1.888, "bader_charge_e": -2.49}}}, "r²SCAN": {"a_A": 4.37}, "PBEsol": {"a_A": 4.376}, "LDA": {"a_A": 4.343}, "gap_eV": {"r²SCAN+rVV10": 2.83, "r²SCAN": 2.87, "PBEsol": 2.24, "LDA": 2.26, "HSE06": 3.42}, "last_filled_and_first_empty_levels'_shifts_from_the_wurtzite_phase_eV": {"HSE06": [-0.01, -1.51]}, "lowest_sites_found": [{"what": "C", "bonded_sites": ["Al", "Al", "Al", "Si"], "nearest_dopant_A": 1.9}, {"what": "C", "bonded_sites": ["Al", "Al", "Si", "Si"], "nearest_dopant_A": 1.9}, {"what": "C", "bonded_sites": ["Al", "Al", "Si", "Si"], "nearest_dopant_A": 1.9}, {"what": "C", "bonded_sites": ["Al", "Al", "Al", "Si"], "nearest_dopant_A": 1.9}]}}, "r²SCAN+rVV10_structure_of_the_wurtzite_phase": {"cell_A": [[9.312, 0.0, 0.0], [0.0, 10.752, 0.0], [0.0, 0.0, 9.949]], "fractional_positions": {"Al": "0.0002 0.9986 0.9994; 0.1664 0.2492 0.0017; 0.0001 0.1640 0.2504; 0.1686 0.4156 0.2477; 0.0010 0.0004 0.5015; 0.1667 0.2476 0.5017; 0.9991 0.1653 0.7523; 0.1650 0.4148 0.7517; 0.9993 0.4994 0.0018; 0.1668 0.7502 0.9985; 0.9998 0.6652 0.2502; 0.1691 0.9156 0.2502; 0.0015 0.5005 0.5017; 0.1671 0.7473 0.5026; 0.9993 0.6659 0.7520; 0.1657 0.9164 0.7446; 0.3337 0.9996 0.9982; 0.5004 0.2498 0.9998; 0.3337 0.1650 0.2492; 0.4977 0.4194 0.2470; 0.5006 0.2512 0.5013; 0.3330 0.1702 0.7509; 0.3324 0.5009 0.9955; 0.5010 0.7504 0.0029; 0.3324 0.6636 0.2469; 0.4989 0.9210 0.2507; 0.4963 0.7508 0.4923; 0.3351 0.6677 0.7498; 0.5022 0.9170 0.7479; 0.6656 0.9998 0.0017; 0.8341 0.2508 0.0018; 0.6675 0.1702 0.2497; 0.8358 0.4166 0.2519; 0.6675 0.0036 0.5015; 0.8347 0.2506 0.5018; 0.6696 0.1672 0.7531; 0.8333 0.4155 0.7499; 0.6684 0.5025 0.0007; 0.8298 0.7482 0.0008; 0.8314 0.9176 0.2504; 0.6654 0.4996 0.4924; 0.8354 0.7514 0.4995; 0.6634 0.6671 0.7467; 0.8323 0.9155 0.7515", "Si": "0.3330 0.0001 0.5026; 0.5008 0.4171 0.7490; 0.3341 0.4971 0.5035; 0.6649 0.6667 0.2513", "N": "0.9994 0.9977 0.1896; 0.1671 0.2482 0.1935; 0.9998 0.1686 0.4413; 0.1767 0.4182 0.4427; 0.9969 0.0001 0.6934; 0.1649 0.2477 0.6909; 0.0000 0.1663 0.9424; 0.1651 0.4151 0.9419; 0.0034 0.4985 0.1927; 0.1644 0.7485 0.1888; 0.9999 0.6653 0.4410; 0.9986 0.4995 0.6912; 0.1660 0.7480 0.6935; 0.9980 0.6663 0.9427; 0.1676 0.9173 0.9367; 0.3334 0.0024 0.1866; 0.4984 0.2511 0.1907; 0.3367 0.1601 0.4458; 0.4888 0.4182 0.4412; 0.3369 0.0044 0.6838; 0.5035 0.2576 0.6941; 0.3337 0.1675 0.9394; 0.5017 0.4158 0.9286; 0.3305 0.4970 0.1852; 0.3311 0.6520 0.4430; 0.4937 0.9262 0.4470; 0.4998 0.7527 0.6841; 0.3339 0.6676 0.9396; 0.4999 0.9178 0.9370; 0.6669 0.0044 0.1926; 0.8358 0.2496 0.1919; 0.6662 0.1705 0.4419; 0.8359 0.4162 0.4449; 0.6674 0.0024 0.6913; 0.8338 0.2495 0.6919; 0.6671 0.1671 0.9423; 0.8336 0.4163 0.9389; 0.8272 0.7474 0.1956; 0.6682 0.6687 0.4370; 0.8311 0.9183 0.4413; 0.6594 0.4944 0.6891; 0.8322 0.7485 0.6894; 0.6657 0.6670 0.9342; 0.8319 0.9153 0.9425", "C": "0.1772 0.9189 0.4462; 0.5065 0.7503 0.1998; 0.3411 0.4944 0.6867; 0.6686 0.5064 0.1963"}}, "run_times": ["one phase's search with PET-MAD, and its r²SCAN+rVV10 relaxations in our DFT code, 6 runs (96 atoms): 414 to 1,747 s each on 8 vCPUs (AMD EPYC, AMD EPYC 9755, Intel Xeon, Intel Xeon Platinum 8488C).", "one route's r²SCAN+rVV10 relaxations and elastic bands in our DFT code, with starts and steps from PET-MAD (96 atoms): 639 s on 8 vCPUs (AMD EPYC 9755).", "r²SCAN+rVV10 single points in our DFT code, with a search for lower electronic states and Bader charges (96 atoms): 339 s on 8 vCPUs (AMD EPYC 9755).", "the phases, bands and saddle relaxed again in r²SCAN, in our DFT code, with steps from PET-MAD (96 atoms): 268 s on 8 vCPUs (AMD EPYC 9755).", "r²SCAN single points in our DFT code, with a search for lower electronic states (96 atoms): 101 s on 8 vCPUs (AMD EPYC 9755).", "the phases, bands and saddle relaxed again in PBEsol, in our DFT code, with steps from PET-MAD (96 atoms): 216 s on 8 vCPUs (AMD EPYC 9755).", "PBEsol single points in our DFT code, with a search for lower electronic states (96 atoms): 52 s on 8 vCPUs (AMD EPYC 9755).", "the phases, bands and saddle relaxed again in LDA, in our DFT code, with steps from PET-MAD (96 atoms): 372 s on 8 vCPUs (AMD EPYC 9755).", "LDA single points in our DFT code, with a search for lower electronic states (96 atoms): 53 s on 8 vCPUs (AMD EPYC 9755).", "HSE06 single points in our DFT code, with a search for lower electronic states (96 atoms): 34 s on one H100."]}